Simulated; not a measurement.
{"formula": "Ca2Ru3O8", "space_group": "C2/m", "property": "effective masses", "method": {"name": "r²SCAN without spin–orbit coupling or phonons, as the bare bands' conductivity masses, averaged over each edge's carriers at 300 K", "program": "The DFT code and BoltzTraP2 26.3.1", "known_error": "We have no test on magnets or on bands as narrow as its electrons' and holes', whose masses depend strongly on the functional, and whose real carriers often hop as small polarons."}, "notes": ["A carrier's mass is the harmonic mean over directions.", "The distance to the next band is the least at one k-point, among the states within 0.1 eV of the edge.", "The masses are averaged over magnetic domains.", "The moments are held in their order, which a real crystal may have lost at 300 K. Another order, even of nearly the same energy, can halve or double a heavy mass.", "Values are capped at 50 mₑ. A heavier mass is only rough, and the interpolation's noise can make it far too light.", "The remaining notes are on the crystal's structure and ground state.", "r²SCAN can choose the wrong magnetic order, or give one to a crystal that really has none."], "caution": "Some of these results are doubtful; see the notes after them.", "structure": {"cell": {"a": 11.111, "b": 6.291, "c": 5.067, "beta": 110.21}, "sites": [["Ca", "4i", 0.2776, 0, 0.8402], ["Ru", "2a", 0, 0, 0], ["Ru", "4h", 0, 0.258, 0.5], ["O", "4i", 0.0982, 0, 0.4168], ["O", "4i", 0.4013, 0, 0.5588], ["O", "8j", 0.1086, 0.2183, 0.9]], "relaxed_in": "r²SCAN", "starting_structure": "a calculated one from the Alexandria database"}, "values": {"electron_mass_mₑ": 5.3, "electron_masses_by_direction_mₑ": {"at 8° from c": 2.4, "at 8° from the normal to the bc plane": 9.4, "along b": 22}, "electron_density_of_states_mass_mₑ": 7.6, "effective_density_of_conduction_states_at_300_K_per_cm3": 5.3e+20, "distance_to_the_next_conduction_band_of_its_spin_eV": 0.09, "hole_mass_mₑ": 6.7, "hole_masses_by_direction_mₑ": {"along b": 3.5, "at 4° from c": 6.8, "at 4° from the normal to the bc plane": "over 50"}, "hole_density_of_states_mass_mₑ": 14, "effective_density_of_valence_states_at_300_K_per_cm3": 1.4e+21, "distance_to_the_next_valence_band_of_its_spin_eV": 0.02}, "ground_state": {"method": "r²SCAN", "program": "dft", "energy_above_hull_meV_per_atom": 35, "magnetic_order": "antiferromagnetic"}, "notes_on_the_results": {"notes": ["Holes: 3.52 mₑ along b, 6.80 at 4° from c and 64 at 4° from the normal to the bc plane, with a harmonic mean of 6.71. Their density-of-states mass, with all bands and valleys, is 14.4 mₑ. At the edge's own wavevector, the next band of its spin lies 0.14 eV lower. Among the states within 0.1 eV of the edge, that vertical distance falls to about 0.02 eV.", "The gap of these bands, 0.37 eV, is well under HSE06's, 1.77, but HSE06 can overstate the gaps of such compounds, so either may be the nearer.", "The real crystal may be a metal, without these band edges.", "The magnetic cell is twice as large as the crystal's primitive cell. That folds the bands, so the next band can be the same one, brought from another wavevector.", "The remaining notes are on the crystal's structure and ground state.", "Without a U, the gap in r²SCAN of a compound with moments on an open d shell can be several times too narrow.", "The ground state leaves out spin–orbit coupling, which is strong on Ru, and can change or remove the moments, and with them the order and any gap."]}, "run_times": {"this_property": ["r²SCAN single point with band energies, 6 runs (26 atoms, 126 k-points, spin-polarised): from 33 s (bands at 1 k-point) to 94 s (bands at 320 k-points) on 16 vCPUs (AMD EPYC), summing to 6.1 min.", "BoltzTraP2, band interpolation and Boltzmann transport (26 atoms, 12 bands, 620 irreducible k-points): 17 s on 4 vCPUs (Intel Xeon).", "Together these used 98 vCPU-minutes."]}}